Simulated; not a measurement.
{"material": "amorphous SiO₂/largely crystalline HfO₂ with an oxide layer of 75% Tb and 25% P", "family": "dipole layers between amorphous silica and largely crystalline hafnia", "design": {"dopant": "Tb", "codopant": "P", "share": 25}, "added_cations_1e14_per_cm2": {"P": 1.81, "Tb": 5.44}, "method": "Learned potentials made this structure. NEP89 quenched the two films, and PET-MAD relaxed them, and then, with every mass set to 25 u, melted the middle of the stack at 5000 K, held it at 3200 K for 4.5 ps, cooled it to 1400 K in 9 ps and then to 100 K, and relaxed it. r²SCAN in our DFT code at 500 eV (PAW, Γ point, dipole correction) then relaxed it for up to 12 steps, towards 0.12 eV/Å. Atoms tagged 0 stayed where the potentials put them, and those tagged 2 moved as one body. The undoped stacks' and crystalline oxides' values were calculated beforehand in our DFT code, with the same PAW files. A threshold shift is the vacuum step of a blank, which is the same stack with a layer of HfO₂, less this stack's. The learned potential is poor for open 4f shells, so it melted Y in place of Tb, and only the DFT relaxation tells the two apart. There Tb is trivalent, with its 4f electrons held in the core, so their levels are left out of the gap. In trials with P alone, no chain of bonds joined the silica to the hafnia in 3 of 16 cells. The shift of such a cell is that of two separate faces with the oxide between them, and not of a bonded gate stack.", "check_against_measurements": "This method missed its check: for six elements, differences between mean shifts were 0.32 V off, where 0.25 was allowed and predicting no change gives 0.44. That supports a large change's direction, and not its size. The other quantities are unchecked. No measured shift was compared for P. No measured shift was compared for Tb.", "limits": "There is no silicon channel, gate metal or fixed charge, and the layer was put at the interface by hand. The potentials have no explicit long-range electrostatics. PET-MAD's energies favour large dipoles more than r²SCAN's do, so it probably exaggerates differences between layers. The slab's free faces can set its gap. The melt's height is fixed by an assumed volume for each oxide, which the added thickness mostly repeats.", "note": "This is one small glass. Its step scatters from glass to glass by 0.6 to 1.2 V, depending on the layer, so only the mean of many is a prediction. A state's shares are as our DFT code divides it among the atoms, and another division would give other shares.", "caution": "Some of these results are doubtful; see the notes after them.", "zero_of_the_shifts": "The blank only adds HfO₂ to HfO₂, which should shift nothing, yet its vacuum step lies 0.26 ± 0.05 V from that of the stack with no layer, for an unknown cause. So the zero of these shifts is unsure by about that much, and those from the blank were mostly more negative than the measured ones.", "threshold_shift_of_all_cells_V": {"mean": -0.314, "standard_error": 0.079, "cells": 126, "mean_from_the_stack_with_no_layer": -0.048}, "r2SCAN": {"vacuum_step_hafnia_less_silica_eV": -2.672, "slab_gap_eV": 3.843, "highest_filled_state_shares": {"Si": 0.03, "O": 0.95, "Hf": 0.0, "P": 0.0, "Tb": 0.01}, "lowest_empty_state_shares": {"Si": 0.0, "O": 0.4, "Hf": 0.6, "P": 0.0, "Tb": 0.0}, "threshold_shift_V": 0.367, "largest_force_left_eV_per_angstrom": 1.062, "dopants": {"P": {"effective_coordination_number": 3.89, "oxygen_bond_angstrom": 1.54, "share_of_its_oxygens_on_Si": 0.12, "share_of_its_oxygens_on_Hf": 0.38}, "Tb": {"effective_coordination_number": 5.5, "oxygen_bond_angstrom": 2.276, "share_of_its_oxygens_on_Si": 0.35, "share_of_its_oxygens_on_Hf": 0.5}}, "Si_O_Si_bridges": 43, "oxygens_on_one_Si": 10, "O_O_bonds": 0}, "structure_from_the_learned_potentials": {"cell_angstrom": [10.5, 10.5, 30.0], "elements": "Si O Si Si Si O O Si O O Si O O O O O Si O Si O O O O Si O Si Si O O O O Si O O O Si Si Si O O O Si Si Si Si O Si O O O O O O Si O O Si O O O O O O O O O Si O O Si O O Hf Hf O O O O Hf O Hf O O O O O O O Hf O O O O Hf Hf O O O Hf Hf O O Hf Hf O O O Hf O O O O O O O Hf Hf O Hf O O O O O O O O Hf O Hf O Hf Hf O O Hf O Hf O Hf O Hf Hf O O P O O Tb O O O O O O Tb O P Tb Tb Tb Tb O O O O", "tags": "0001010000011000011101010110001101000011101101101010110000110100111010112122212111221112112122221221222122112211222122111122111212112112212211111111111111111111111111", "positions_angstrom": [[4.517, 4.554, 6.432], [3.075, 4.313, 7.125], [4.161, 9.939, 6.449], [7.538, 9.327, 12.631], [8.043, 7.101, 6.515], [4.369, 0.623, 10.446], [4.951, 3.144, 5.776], [3.866, 0.668, 8.93], [1.1, 3.578, 8.792], [8.564, 9.489, 8.881], [5.426, 1.963, 6.793], [9.894, 10.496, 10.967], [9.183, 4.302, 13.167], [9.339, 2.092, 8.52], [1.422, 2.11, 6.685], [8.844, 5.83, 5.918], [1.598, 0.598, 7.266], [6.287, 10.193, 12.118], [4.876, 0.421, 11.954], [8.119, 8.582, 11.312], [9.036, 8.365, 6.577], [4.728, 4.498, 11.897], [6.899, 2.22, 7.358], [10.399, 4.511, 12.177], [2.257, 0.732, 8.744], [5.518, 5.898, 11.468], [9.248, 9.155, 10.284], [7.51, 6.721, 8.012], [4.508, 1.939, 8.146], [8.569, 0.456, 6.624], [2.293, 7.781, 11.416], [0.675, 7.582, 11.503], [5.689, 4.797, 7.539], [3.441, 3.187, 13.951], [2.621, 10.382, 6.23], [6.006, 6.187, 8.311], [9.541, 4.578, 6.634], [8.461, 1.982, 7.139], [4.706, 7.209, 12.085], [5.594, 6.041, 9.855], [10.441, 8.061, 10.125], [9.264, 9.726, 7.413], [4.82, 3.441, 13.143], [6.907, 8.309, 15.424], [1.624, 3.633, 7.239], [1.329, 3.01, 15.496], [10.189, 10.264, 12.562], [5.227, 0.574, 5.978], [6.966, 5.903, 12.081], [0.638, 4.596, 6.375], [2.875, 7.976, 14.027], [5.017, 7.252, 7.59], [0.246, 8.689, 12.638], [3.45, 8.095, 12.516], [9.304, 4.631, 8.267], [4.519, 5.859, 5.441], [5.155, 7.275, 5.964], [0.322, 10.137, 7.458], [9.574, 6.798, 14.74], [3.278, 0.687, 15.953], [6.736, 7.377, 5.58], [3.562, 8.39, 16.951], [4.384, 8.617, 5.543], [4.37, 9.854, 8.089], [0.206, 6.081, 11.777], [10.033, 3.694, 10.765], [2.096, 3.972, 14.413], [8.979, 3.137, 6.117], [3.781, 9.806, 12.598], [10.008, 3.449, 9.152], [5.062, 1.872, 12.653], [1.261, 4.146, 13.032], [3.627, 2.803, 23.039], [1.898, 6.404, 20.435], [8.87, 1.392, 22.553], [3.629, 1.43, 24.513], [1.88, 3.921, 22.736], [3.63, 3.14, 17.186], [0.128, 2.806, 23.034], [5.433, 2.407, 18.935], [5.391, 1.085, 20.43], [5.177, 5.016, 18.697], [5.376, 1.392, 22.553], [3.625, 6.69, 24.484], [3.705, 10.436, 20.528], [0.134, 7.746, 20.821], [6.808, 3.847, 17.008], [1.882, 9.177, 22.725], [5.289, 6.385, 20.417], [8.994, 2.285, 18.665], [7.128, 4.251, 24.557], [8.93, 4.841, 18.921], [3.624, 4.248, 24.559], [0.131, 8.06, 23.005], [5.376, 5.399, 24.123], [8.876, 3.918, 22.742], [5.453, 7.755, 18.926], [3.633, 9.486, 24.543], [8.88, 0.136, 24.131], [2.044, 1.877, 16.906], [5.375, 3.918, 22.747], [0.13, 4.251, 24.552], [7.13, 8.057, 23.009], [3.591, 3.742, 19.198], [0.127, 6.69, 24.477], [5.373, 6.646, 22.531], [3.606, 2.47, 20.828], [8.839, 6.381, 20.414], [5.385, 9.175, 22.728], [1.88, 6.65, 22.527], [1.978, 7.619, 18.84], [7.122, 8.261, 13.787], [7.125, 1.432, 24.514], [0.132, 9.488, 24.543], [0.13, 1.432, 24.504], [8.881, 1.128, 20.528], [3.632, 8.058, 23.006], [7.125, 6.691, 24.485], [7.021, 3.859, 18.962], [3.619, 7.764, 20.811], [0.128, 5.266, 20.771], [1.831, 4.907, 18.882], [8.872, 6.647, 22.528], [7.134, 9.487, 24.548], [7.253, 2.53, 20.792], [3.612, 5.212, 20.679], [0.487, 8.873, 15.352], [1.879, 5.399, 24.116], [8.478, 8.615, 16.061], [7.125, 2.804, 23.04], [0.114, 0.04, 20.479], [7.056, 8.937, 19.258], [8.877, 5.398, 24.118], [7.033, 5.302, 20.473], [7.072, 7.787, 20.93], [5.383, 0.136, 24.132], [1.883, 1.394, 22.551], [0.133, 3.878, 19.374], [8.88, 9.176, 22.726], [1.883, 0.136, 24.129], [8.669, 7.783, 18.97], [1.947, 0.96, 20.39], [3.619, 8.913, 18.855], [5.474, 10.31, 18.632], [5.857, 4.072, 14.249], [9.002, 1.117, 17.549], [0.781, 0.674, 13.255], [7.166, 10.449, 20.628], [5.523, 0.953, 16.764], [10.493, 2.563, 20.899], [6.461, 6.766, 15.725], [2.057, 10.332, 18.601], [10.464, 7.328, 17.048], [2.672, 5.27, 15.252], [6.081, 9.572, 15.914], [0.164, 8.894, 18.902], [7.826, 1.244, 16.644], [9.831, 7.887, 15.749], [7.743, 5.561, 13.95], [5.175, 4.913, 16.265], [2.118, 7.179, 16.099], [2.184, 10.078, 14.369], [8.706, 10.272, 13.263], [10.419, 1.046, 17.017], [8.75, 10.391, 18.538], [1.73, 2.414, 18.922]]}, "structure_after_r2SCAN": {"cell_angstrom": [10.5, 10.5, 30.0], "elements": "Si O Si Si Si O O Si O O Si O O O O O Si O Si O O O O Si O Si Si O O O O Si O O O Si Si Si O O O Si Si Si Si O Si O O O O O O Si O O Si O O O O O O O O O Si O O Si O O Hf Hf O O O O Hf O Hf O O O O O O O Hf O O O O Hf Hf O O O Hf Hf O O Hf Hf O O O Hf O O O O O O O Hf Hf O Hf O O O O O O O O Hf O Hf O Hf Hf O O Hf O Hf O Hf O Hf Hf O O P O O Tb O O O O O O Tb O P Tb Tb Tb Tb O O O O", "tags": "0001010000011000011101010110001101000011101101101010110000110100111010112122212111221112112122221221222122112211222122111122111212112112212211111111111111111111111111", "positions_angstrom": [[4.517, 4.554, 6.432], [3.075, 4.313, 7.125], [4.161, 9.939, 6.449], [7.386, 9.2, 12.622], [8.043, 7.101, 6.515], [4.244, 0.552, 10.47], [4.951, 3.144, 5.776], [3.866, 0.668, 8.93], [1.1, 3.578, 8.792], [8.564, 9.489, 8.881], [5.426, 1.963, 6.793], [9.742, 10.47, 11.148], [9.306, 4.086, 13.202], [9.339, 2.092, 8.52], [1.422, 2.11, 6.685], [8.844, 5.83, 5.918], [1.598, 0.598, 7.266], [6.271, 10.111, 11.874], [4.762, 0.14, 11.92], [8.081, 8.444, 11.351], [9.036, 8.365, 6.577], [4.727, 4.108, 11.636], [6.899, 2.22, 7.358], [10.327, 4.521, 12.073], [2.257, 0.732, 8.744], [5.488, 5.586, 11.404], [9.166, 9.159, 10.334], [7.51, 6.721, 8.012], [4.508, 1.939, 8.146], [8.569, 0.456, 6.624], [2.219, 7.49, 11.302], [0.594, 7.53, 11.457], [5.689, 4.797, 7.539], [3.277, 3.11, 13.758], [2.621, 10.382, 6.23], [6.006, 6.187, 8.311], [9.541, 4.578, 6.634], [8.461, 1.982, 7.139], [4.595, 6.778, 12.092], [5.638, 5.972, 9.848], [10.414, 8.142, 10.121], [9.264, 9.726, 7.413], [4.681, 3.145, 12.954], [6.662, 8.086, 15.414], [1.624, 3.633, 7.239], [0.952, 3.069, 15.072], [10.09, 10.156, 12.728], [5.227, 0.574, 5.978], [6.9, 5.57, 12.117], [0.638, 4.596, 6.375], [2.747, 7.529, 13.903], [5.017, 7.252, 7.59], [0.341, 8.646, 12.652], [3.362, 7.724, 12.437], [9.304, 4.631, 8.267], [4.519, 5.859, 5.441], [5.155, 7.275, 5.964], [0.322, 10.137, 7.458], [9.177, 6.76, 14.172], [2.959, 0.634, 15.648], [6.736, 7.377, 5.58], [2.849, 8.524, 16.445], [4.384, 8.617, 5.543], [4.37, 9.854, 8.089], [-0.088, 6.106, 11.689], [9.933, 3.666, 10.735], [1.942, 3.933, 14.13], [8.979, 3.137, 6.117], [3.771, 9.423, 12.52], [10.008, 3.449, 9.152], [4.865, 1.52, 12.776], [1.33, 4.293, 12.686], [2.917, 2.716, 22.49], [1.217, 6.34, 19.893], [8.161, 1.305, 22.005], [2.92, 1.344, 23.965], [1.17, 3.834, 22.188], [3.14, 2.966, 16.747], [-0.581, 2.719, 22.486], [4.728, 2.348, 18.595], [4.631, 0.936, 19.961], [4.572, 4.95, 18.193], [4.666, 1.305, 22.004], [2.915, 6.604, 23.936], [2.9, 10.382, 20.081], [-0.558, 7.666, 20.243], [6.045, 3.326, 16.686], [1.172, 9.09, 22.176], [4.626, 6.36, 19.882], [8.319, 2.211, 18.116], [6.418, 4.164, 24.009], [8.199, 4.759, 18.417], [2.914, 4.162, 24.01], [-0.579, 7.974, 22.456], [4.666, 5.312, 23.574], [8.166, 3.831, 22.194], [4.654, 7.706, 18.391], [2.924, 9.4, 23.994], [8.171, 0.049, 23.582], [1.488, 1.734, 16.362], [4.666, 3.832, 22.198], [-0.58, 4.164, 24.003], [6.421, 7.97, 22.461], [2.927, 3.67, 18.692], [-0.583, 6.604, 23.928], [4.663, 6.559, 21.982], [2.849, 2.411, 20.323], [8.114, 6.348, 19.86], [4.675, 9.088, 22.179], [1.17, 6.564, 21.978], [1.345, 7.573, 18.291], [6.593, 8.382, 13.801], [6.415, 1.346, 23.966], [-0.578, 9.401, 23.994], [-0.58, 1.345, 23.956], [8.187, 1.012, 19.959], [2.922, 7.971, 22.458], [6.415, 6.604, 23.937], [6.361, 3.744, 18.617], [2.904, 7.722, 20.303], [-0.538, 5.189, 20.186], [1.189, 4.906, 18.253], [8.162, 6.56, 21.979], [6.424, 9.401, 24.0], [6.615, 2.467, 20.296], [2.926, 5.166, 20.13], [0.24, 8.458, 15.415], [1.169, 5.312, 23.567], [8.277, 8.381, 15.838], [6.415, 2.718, 22.491], [-0.609, -0.073, 19.96], [6.284, 8.89, 18.444], [8.168, 5.312, 23.569], [6.342, 5.229, 20.042], [6.349, 7.722, 20.339], [4.673, 0.05, 23.583], [1.174, 1.307, 22.003], [-0.532, 3.846, 18.777], [8.17, 9.089, 22.177], [1.173, 0.05, 23.58], [7.95, 7.725, 18.407], [1.165, 0.954, 19.846], [2.922, 8.974, 18.401], [4.606, 10.324, 18.164], [5.694, 3.777, 14.062], [8.41, 1.079, 16.951], [0.597, 0.486, 13.629], [6.469, 10.386, 19.918], [4.95, 1.325, 16.475], [9.86, 2.479, 20.308], [6.271, 6.506, 15.568], [1.299, 10.31, 18.092], [9.868, 6.582, 16.642], [2.509, 5.132, 15.084], [5.99, 9.175, 16.378], [-0.549, 8.822, 18.31], [7.273, 1.146, 16.005], [9.492, 7.506, 15.448], [7.619, 5.039, 13.958], [4.707, 4.801, 15.833], [1.654, 6.787, 16.192], [2.096, 9.55, 14.419], [8.591, 9.982, 13.397], [9.838, 1.102, 16.469], [8.17, 10.361, 17.938], [1.087, 2.403, 18.336]]}, "notes_on_the_results": {"known_limit": "Where our DFT code holds a lanthanide's 4f shell in the core, it uses pslibrary's PAW files with an added f projector. That projector was set by agreement with VASP, so a repeat in VASP isn't wholly independent. "}, "run_times": ["melt and quench of 2 cells with the learned potential PET-MAD, 64 runs (166 atoms): 2,420 to 5,360 s each on 4 vCPUs (AMD EPYC, Intel Xeon).", "r²SCAN relaxation in our DFT code, 128 runs (166 atoms): 146 to 1,028 s each on 16 vCPUs (AMD EPYC, Intel Xeon).", "HSE06 single point in our DFT code, 4 runs (166 atoms): 544 to 955 s each on 16 vCPUs (AMD EPYC, Intel Xeon)."]}